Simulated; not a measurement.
{"material": "amorphous Hf₈₇Si₁₃ oxynitride with 7% N", "nominal_atomic_percent": {"Hf": 29.67, "N": 4.61, "O": 61.29, "Si": 4.43}, "how_its_cells_were_made": "The learned potential PET-MAD-S 1.6 cooled 6 melts of about 99 atoms (starting temperature 4100 to 4500 K) at 91 to 99 K/ps, with its pressure corrected to DFT's, to 45% of their starting temperature, and then to 300 K in a few ps. VASP, in r²SCAN+rVV10 without spin, then relaxed each glass's atoms and volume at 0 K. Springs kept the hot anions from pairing. So fast a quench leaves more disorder than a real glass has, and the composition may really crystallise or unmix.", "cell": "Number 2 of 6. One cell's values scatter about the glass's.", "atoms_in_the_cell": {"Hf": 29, "N": 4, "O": 60, "Si": 4}, "structure": {"method": "A learned potential's quench, last relaxed in r²SCAN+rVV10 by our DFT code.", "cubic_cell_side_angstrom": 10.632, "positions_angstrom": {"Hf": [[4.93, 4.22, 5.98], [8.88, 8.39, 4.96], [7.67, 2.2, 4.38], [10.22, 5.36, 5.07], [7.91, 6.79, 10.62], [3.12, 6.53, 8.3], [7.58, 4.87, 7.77], [0.97, 9.03, 6.51], [2.21, 3.74, 4.34], [10.05, 2.78, 7.09], [7.46, 5.19, 3.41], [5.29, 1.12, 1.85], [7.21, 3.59, 0.52], [10.46, 1.67, 9.96], [2.11, 1.91, 1.72], [2.93, 10.17, 3.88], [6.31, 8.53, 2.26], [4.15, 5.41, 2.16], [3.03, 6.85, 4.9], [10.56, 0.78, 4.05], [2.56, 9.75, 10.0], [5.83, 10.16, 5.1], [6.37, 1.76, 7.99], [1.08, 4.68, 10.12], [2.7, 1.22, 7.01], [10.16, 8.66, 1.67], [8.49, 9.7, 8.03], [4.39, 3.27, 9.68], [5.63, 8.94, 9.64]], "N": [[1.53, 5.6, 4.55], [6.88, 10.45, 1.31], [5.59, 3.76, 7.85], [3.28, 7.21, 2.7]], "O": [[5.46, 7.47, 8.12], [4.36, 10.15, 0.1], [8.96, 3.94, 3.94], [7.32, 8.55, 6.53], [7.76, 8.58, 9.55], [5.94, 6.42, 2.82], [6.82, 1.03, 6.1], [6.53, 3.82, 4.78], [9.9, 9.42, 3.56], [6.15, 1.0, 3.77], [4.17, 1.57, 8.3], [5.0, 8.09, 5.52], [2.19, 5.93, 0.7], [9.35, 1.69, 5.45], [10.37, 7.34, 5.9], [6.59, 5.97, 6.29], [1.38, 0.04, 2.64], [0.8, 3.08, 0.63], [9.68, 10.49, 0.73], [3.82, 2.08, 0.58], [1.5, 0.73, 10.61], [8.28, 7.96, 1.72], [1.05, 1.87, 8.01], [10.0, 7.14, 10.59], [4.77, 9.64, 3.12], [8.63, 6.51, 4.23], [2.18, 10.05, 7.98], [10.41, 8.67, 8.42], [5.09, 4.54, 0.47], [8.06, 5.19, 1.48], [1.98, 8.62, 4.74], [7.26, 5.05, 9.72], [2.83, 3.83, 2.36], [0.49, 7.13, 2.44], [0.96, 6.28, 8.75], [6.01, 7.57, 0.43], [3.88, 5.77, 6.62], [7.18, 9.03, 4.01], [3.4, 2.88, 5.84], [2.29, 7.57, 6.92], [8.01, 2.89, 7.73], [3.56, 8.06, 9.49], [3.59, 1.31, 3.03], [1.37, 0.34, 5.47], [0.93, 2.39, 3.4], [1.59, 8.57, 0.75], [0.67, 3.54, 5.76], [2.8, 4.48, 9.13], [6.19, 2.22, 10.03], [8.64, 2.07, 0.48], [8.79, 1.16, 2.9], [4.1, 5.02, 4.19], [10.23, 3.61, 9.13], [3.95, 0.07, 5.62], [9.62, 9.79, 6.26], [6.47, 10.37, 8.4], [9.32, 4.71, 6.72], [8.82, 6.49, 8.52], [6.47, 2.88, 2.22], [9.26, 0.8, 8.55]], "Si": [[10.23, 7.16, 8.95], [8.36, 0.65, 1.36], [6.03, 7.48, 6.6], [1.93, 7.21, 1.7]]}}, "density": {"method": "The volume that VASP's r²SCAN+rVV10 gave after the learned potential's quench.", "known_error": "It was 4% from the measured density (root mean square) in 45 oxide glasses and dense films.", "g_per_cm3": 8.71}, "thermal_conductivity": {"method": "Calculated by the harmonic theory of Allen and Feldman, in r²SCAN+rVV10 without spin, by our plane-wave PAW DFT code. That relaxed the cell's atoms again at its volume, to 0.003 eV/Å, and found its force constants by perturbation theory, at 500 eV and Γ. They were interpolated to 4×4×4 wavevectors, with the long-ranged forces of the Born charges. A mode's diffusivity sums its couplings to the others by the heat flux, and we gave that sum's delta function a Gaussian's standard deviation of 1.2 meV, which is four spacings of the lower half of the modes. The modes have Bose–Einstein statistics, and the structure is frozen at every temperature. Anharmonicity, the long free paths of sound waves, any electrons' heat and a film's interfaces are left out.", "known_error": "It usually reads low, and it failed its check on films. For about 55 bulk oxide glasses at room temperature, it gave a median 0.8 of the measured value, and 0.65 to 1.1 for eight in ten. About a quarter of those were measured as diffusivities, which we multiplied by our own heat capacities. For 19 oxide and nitride films the median was 0.8 too, but that range was 0.5 to 1.6, and it predicted the changes between one laboratory's films no better than assuming none. In–Zn and In–Ga–Zn oxides read 0.45 to 0.75, and no oxide of Hf or Zr could be checked. Other temperatures are nearly unchecked, and the cold values can be much lower still, as Si₃N₄'s was at 100 K.", "at_300_k_w_per_m_k": 0.781, "along_x_y_and_z_at_300_k_w_per_m_k": [0.793, 0.778, 0.773], "by_temperature_w_per_m_k": {"100 K": 0.389, "150 K": 0.532, "200 K": 0.642, "250 K": 0.723, "300 K": 0.781, "400 K": 0.856, "500 K": 0.898, "600 K": 0.923}}, "dielectric_response": {"method": "Perturbation theory in r²SCAN+rVV10 by our DFT code, on a shifted 2×2×2 mesh, with the ions' part from the harmonic modes at Γ. One soft mode can dominate that part in a cell.", "known_error": "These weren't themselves checked against measurements. In 356 oxide cells both constants were a median 2% above those of a method in VASP, whose static constant erred by about 25% against measured oxides. That one was 1.6 to 1.8 times too high for five of nine films with much La or Zr, and only 0.4 to 0.6 of the four highest measured constants, those of Nb₂O₅, SrTa₂O₆, LaLuO₃ and a bismuth borate.", "electronic_dielectric_constant": 4.33, "static_dielectric_constant": 18.6, "mean_born_charges_e": {"Hf": 5.02, "N": -2.9, "O": -2.46, "Si": 3.39}}, "run_times": ["r²SCAN+rVV10 relaxation, perturbation theory with a field and Allen–Feldman sums in our DFT code (97 atoms): 714 s on 16 vCPUs (AMD EPYC)."]}